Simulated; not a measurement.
{"film": "amorphous In–Ga–Sn–Zn oxide (In:Ga:Sn:Zn = 2:1:1:2)", "defect": "an oxygen vacancy", "series": "Oxygen vacancies in amorphous In–Ga–Sn–Zn oxide (In:Ga:Sn:Zn = 2:1:1:2), from site to site", "method": "Plane-wave PAW DFT in our DFT code, at the one k-point (¼, ¼, ¼) and at the film's own fixed lattice. r²SCAN found the structures, with the middle of a smooth cutoff at 330 eV in the searches and then at 540 eV. HSE06, DD-PBE0 and HISS are single points at those structures, at 510 eV. DD-PBE0 has 1/ε∞ = 0.259 of exact exchange, by the film's calculated ε∞, and HISS is a double range-separated hybrid. An even number of electrons was relaxed without spin, and then tested for a lower magnetic state in r²SCAN, but in the hybrids only at saddles with a narrow gap. \"HSE06, relaxed\" is no single point, but has each structure converged again in HSE06. At each charge DFT relaxed starting structures about the site, and for a full shell that stayed there a learned potential proposed more. The lowest form at the site was taken, which needn't be the lowest in the cell. Where hops were searched, it then settled, step by step, into any lower minimum that it reaches with its electrons kept, either over less than 0.2 eV or, if that minimum is no hop away, by a way no higher than its lowest hop. Values are for the settled form unless they say otherwise. A vacancy lies at that O site of the perfect film which is left over when all O are matched to those by the least movement, so it can move while trapped electrons stay on some of the same metals. An ionised one often settles at another site, and its main level then includes that move. Annealing, which wasn't done, would let an ionised one find lower sites and the glass close up further about it, and so raise its levels. Where no other start held two electrons, some moved metals or an O by 1 to 3 Å to make room for them, and how fast such a form arises is unknown. A formation energy has the Fermi level at the conduction edge, counts O from ½O₂ and H from ½H₂ at rest, and has Kumagai and Oba's correction for a charge's images. A level (q/q′) is the Fermi level at which those charges tie. Levels are counted from the same method's conduction edge in the perfect cell, with its atoms at rest, so a negative one is in the gap and a positive one in the band. That edge is at Γ, from a 2×2×2 mesh. Electrons that spread over more than a quarter of the atoms are the band's, and give no value. Atoms' shares and charges, lengths and harmonic wavenumbers are r²SCAN's. A free energy adds the ideal gas and three modes for each atom that comes or goes, and no other change in the film's vibrations or edges. To see whether the glass itself had relaxed, each full shell's form was undone, with any missing O put back in the best of up to 25 holes. A form one hop away wasn't, and may include such a gain. It's the end of one of the lowest few hops, and others may end lower. A metal counts as bonded to O and to H within 2.65 and 2.45 Å for In, 2.35 and 2.2 Å for Ga, 2.6 and 2.35 Å for Sn and 2.5 and 2.25 Å for Zn. A bond to O is broken or made if it passes that by 0.15 Å on both sides. Coordinates are in Å from the O, the vacant site, the H or the middle of two H.", "film's_making": "The film is modelled by 6 cubic and periodic cells of 145 atoms, with no surface and no hydrogen of their own. They're fully oxidised (In at +3, Ga at +3, Sn at +4, Zn at +2), so no cation dopes them, and they have no carriers. A learned potential cooled each from a melt, at 30 K/ps from 1,900 to 700 K, at no pressure. Its cations began mixed at random, and cells so small can't show whether they would separate. 1 more of this film's cells was dropped for beginning to crystallise. r²SCAN relaxed the cells to zero pressure, though a cube keeps a shear stress, mostly of 1 to 2 GPa, and aged them: it put a vacancy (neutral, and +2) or a proton at each O, or a hydride beside each metal atom, relaxed, undid that and relaxed again, and kept forms that were over 0.04 eV lower with no O–O or metal–metal bond. A wider search can still find lower ones. A sputtered or ALD film isn't made so, and its structure may differ.", "known_errors": "A random sample of defects was repeated, across some tens of amorphous oxides of In or Sn with various other cations. At the same structures, 34 r²SCAN levels differed in VASP by 0.03 eV, and 70 formation energies by 0.05 (root mean squares; 2 and 4% of the gap). From each method's conduction edge, 136 levels lay on average 0.53 eV higher in r²SCAN than in the RPA with G₀W₀'s edge, and 0.38 higher in HSE06 (20 and 14% of G₀W₀'s gap). DD-PBE0's and HISS's differed from the RPA's by 2 and 4% of it (root mean squares), though their gaps are 19 and 23% wider. None of those was a one-electron level, or that of a hydroxyl's own search. The following tests are of the same methods in amorphous In–Ga–Zn oxides, and not in this film. At 34 sites r²SCAN's search was repeated with twice the effort and another seed. Of their 60 forms, 49 kept their energy within 0.05 eV. Seven came out lower, by up to 0.4 eV (about 30% of r²SCAN's gap), and four higher, by up to 0.75. Forms in five compositions were relaxed again in cells eight times as large, in r²SCAN at the lower cutoff and with no new search. Some bare vacancies then gave their electrons to the band, and fell by 0.4 to 1.5 eV (30% of r²SCAN's gap or more), so the small cell can hold forms that a film wouldn't. They were all three neutral ones whose filled level lay within 0.3 eV of the conduction edge, three of 13 from there to 0.7, and seven of nine at +1 within 0.6, but none of 13 deeper forms. With electrons kept at the defect, 39 levels moved by 0.05 eV (root mean square; 4% of that gap), and 81 formation energies by 0.06, but 20 others, in which more than five atoms move over 0.5 Å, by 0.18 (15%). Where the ionised vacancy barely stays at its site, how far it settles depends on the search. ", "lab_check": "Nothing that this method gives for defects in this film has been checked against measurements. Against six measured amorphous oxides with Sn or Mg, HSE06's gaps were on average 31% too narrow, and HISS's and DD-PBE0's 12 and 15% off (root mean squares). What follows is of the same method in oxides of In, Ga and Zn alone. We found no measured thermodynamic level or formation energy of this defect in an amorphous film, so those and their trends with composition are unchecked. In crystalline ZnO, each method makes the vacancy deep, with no stable +1 charge, as is observed. Its filled level's depth there was 32% (1.0 eV) less than its absorption peak's energy in HSE06, which misses our bar of 0.8 eV, and 9 to 11% less in DD-PBE0 and HISS. With no bar set, 53 neutral vacancies' filled levels in amorphous InGaZnO₄ were compared with the mean optical depths of states in two sorts of transistor, which were put down to vacancies only by comparison with DFT. On average HSE06's were 17 and 31% too shallow, DD-PBE0's 36 and 13% too deep, and HISS's within 15%. HSE06's gap of amorphous InGaZnO₄ is 21% under measured ones, and DD-PBE0's and HISS's are 8 to 9% over.", "cell": {"atoms": "In20 Ga10 Sn10 Zn20 O85", "side_Å": 12.19, "film's_density_g/cm³": 6.36}, "site": "cell 3, site 72 (Sn2Zn), an O that was chosen at random, apart from its cell's others", "that_O_in_the_perfect_film": {"its_metals_(and_how_many_O_each_has)": "Zn at 1.97 Å (4 O), Sn at 2.05 Å (6 O), Sn at 2.10 Å (6 O)", "Bader_charge_e": -1.31, "electron's_potential_energy_over_the_mean_at_O_eV": -0.08, "atoms_within_3.5_Å_xyz": "O 0.00 0.00 0.00; Zn -0.68 1.17 1.43; Sn -0.48 -1.99 -0.10; Sn 0.87 1.39 -1.32; O 0.84 2.51 0.94; O -0.47 -1.79 -2.12; O -0.80 2.47 -1.28; O 2.62 0.42 -1.17; O 1.51 -2.48 0.46; Zn -1.62 -0.19 -2.52; O -2.52 1.31 1.18; O -0.62 -2.25 2.07; Zn 2.85 -1.29 -0.33; O -2.51 -1.99 0.07; O 0.11 0.72 -3.15; O 2.44 -0.33 2.28; O 0.18 1.06 3.19; Sn 2.02 1.61 2.32"}, "cell's_gap_eV": {"r²SCAN": 1.31, "HSE06": 2.4, "DD-PBE0": 3.19, "HISS": 3.33, "HSE06, relaxed": 2.49}, "calculated_static_permittivity_in_the_correction": 14.9, "charges": [{"charge": "+2", "starting_structures": "30, of which 7 went to another place or bonding", "film's_change": {"furthest_move": "O by 1.64 Å", "move_over_0.5_Å": "16 O, 3 In, 2 Zn and 2 Ga", "bonds_broken": "5 In–O, 2 Ga–O and 7 Zn–O", "bonds_made": "5 In–O, 1 Sn–O and 8 Zn–O"}, "atoms_within_3.5_Å_xyz": "O 1.57 0.41 0.13; O -1.02 1.31 -0.64; Zn -1.04 0.93 1.42; Sn -0.75 -2.04 0.18; Sn 0.86 1.69 -1.23; O -0.38 -1.50 -1.69; O -1.02 -1.04 1.88; Zn -1.58 0.06 -2.19; Zn 2.56 -1.24 -0.02; O 1.23 -2.45 0.83; O 0.89 2.86 0.70; Sn 1.87 1.61 2.02; O 0.26 0.85 -3.08; O 0.02 1.35 2.98; O -2.93 1.17 1.28; O -2.83 -1.98 -0.05", "formation_energy_eV": {"r²SCAN": 3.16, "HSE06": 3.56, "DD-PBE0": 4.3, "HISS": 5.11, "HSE06, relaxed": 3.6}, "of_which_the_images'_correction_in_r²SCAN_eV": 0.49}, {"charge": "+1", "starting_structures": "5, of which 3 gave electrons to the conduction band", "trapped_electrons": {"of_the_highest_filled_level": "Sn with 5 O has 24% (and gains 0.45 e)"}, "film's_change": {"furthest_move": "O by 1.00 Å", "move_over_0.5_Å": "4 O, 2 Zn and 1 Sn", "bonds_broken": "1 In–O, 1 Sn–O and 1 Zn–O", "bonds_made": "1 Sn–O and 3 Zn–O"}, "trapped_electrons'_Kohn–Sham_level_eV": {"r²SCAN": -0.07, "HSE06": -0.42, "DD-PBE0": -1.11, "HISS": -0.85, "HSE06, relaxed": -0.62}, "formation_energy_eV": {"r²SCAN": 3.9, "HSE06": 3.86, "DD-PBE0": 4.25, "HISS": 4.73, "HSE06, relaxed": 3.9}, "of_which_the_images'_correction_in_r²SCAN_eV": 0.08}, {"charge": "0", "starting_structures": "39, of which 5 gave electrons to the conduction band", "trapped_electrons": {"of_the_highest_filled_level": "Sn with 5 O has 19% (and gains 0.77 e), Zn with 3 O has 17% (and gains 0.34 e)", "closest_of_those_metals": "Sn–Zn at 2.74 Å, against 3.52 in the perfect film"}, "film's_change": {"furthest_move": "O by 0.63 Å", "move_over_0.5_Å": "1 O and 1 Zn", "bonds_broken": "1 Ga–O and 1 Sn–O"}, "atoms_within_3.5_Å_xyz": "Zn -0.63 0.69 1.29; Sn -0.55 -1.76 0.07; O 0.89 1.94 0.69; Sn 1.01 1.55 -1.35; O -0.43 -1.59 -2.00; O -0.78 2.41 -1.35; O 1.53 -2.40 0.52; O 2.63 0.38 -1.25; Zn -1.57 -0.02 -2.49; O -2.46 1.28 1.17; Zn 2.88 -1.31 -0.35; O 0.22 0.78 -3.15; O 0.14 1.00 3.13; O -0.63 -2.34 2.22; O -2.62 -2.02 0.13; Sn 2.01 1.51 2.29; O 2.49 -0.40 2.39", "trapped_electrons'_Kohn–Sham_level_eV": {"r²SCAN": -0.57, "HSE06": -1.15, "DD-PBE0": -1.88, "HISS": -1.71, "HSE06, relaxed": -1.17}, "formation_energy_eV": {"r²SCAN": 3.9, "HSE06": 3.65, "DD-PBE0": 3.68, "HISS": 4.04, "HSE06, relaxed": 3.63}}], "level_(+2/0)_from_the_conduction_edge_eV": {"r²SCAN": 0.37, "HSE06": 0.04, "DD-PBE0": -0.31, "HISS": -0.53, "HSE06, relaxed": 0.02}, "stable_charge_at_the_conduction_edge,_before_any_hop": {"r²SCAN": "+2", "HSE06": "+2", "DD-PBE0": "0", "HISS": "0", "HSE06, relaxed": "+2"}, "those_methods_agree_on_it": false, "levels_with_every_charge_at_the_chosen_site_eV": {"(+2/+1)": {"r²SCAN": 0.74, "HSE06": 0.3, "DD-PBE0": -0.05, "HISS": -0.39, "HSE06, relaxed": 0.3}, "(+1/0)": {"r²SCAN": 0.01, "HSE06": -0.21, "DD-PBE0": -0.57, "HISS": -0.68, "HSE06, relaxed": -0.27}}, "correlation_energy_U_there,_the_second_electron's_level_less_the_first's_eV": {"r²SCAN": -0.73, "HSE06": -0.52, "DD-PBE0": -0.52, "HISS": -0.3, "HSE06, relaxed": -0.57}, "repeats": [{"method": "Exact exchange with RPA correlation in our DFT code, on r²SCAN's orbitals, with a screening cutoff of 200 eV and at the same k-point and structures. The program warns of so coarse a mesh, but in one InGaZnO₄ cell a 2×2×2 one moved a level and two barriers by under 0.01 eV (about 1% of a barrier). The gap and the edge are G₀W₀'s, on r²SCAN, with a 2×2×2 mesh and a screening cutoff of 100 eV, and the images' correction is r²SCAN's.", "cell's_gap_eV": 2.77, "level_(+2/0)_from_the_conduction_edge_eV": -0.22}], "notes": ["At charge +2, the film doesn't go back once the defect is undone, but in r²SCAN stays 0.52 eV over where it began.", "At charge +1, in r²SCAN and HSE06, the highest filled level lies over the conduction edge or within 0.6 eV of it, so in a larger cell the band may take its electrons."], "note_on_the_runs": "A run of rough relaxations has up to four, with the time of all and the steps of the longest.", "run_times": ["rough r²SCAN relaxations of a search, in our DFT code, 39 runs (144 to 145 atoms): 57 to 3,028 s each on 4 vCPUs (AMD EPYC, Intel Xeon).", "relaxations with a learned potential, and not DFT, 2 runs (144 atoms): 6 to 7 s each on one shared H100.", "r²SCAN relaxation and single point, in our DFT code, 5 runs (144 to 145 atoms): 116 to 751 s each on 8 vCPUs (AMD EPYC, Intel Xeon).", "single points in HSE06, DD-PBE0, HISS, with the search for lower states, in our DFT code, 4 runs (144 to 145 atoms): 44 to 115 s each on one H100.", "HSE06 relaxation and single point, in our DFT code, 4 runs (144 to 145 atoms): 22 to 48 s each on one H100.", "the molecule O₂ in each method, in our DFT code (2 atoms): 82 s on one H200.", "r²SCAN force constants by finite differences, in our DFT code (145 atoms): 152 s on 8 vCPUs (AMD EPYC).", "single point with r²SCAN, then GW, in our DFT code (145 atoms): 35 s on one H100.", "single point with r²SCAN, then the RPA, in our DFT code, 2 runs (144 atoms): 63 to 66 s each on one H100.", "single points in r²SCAN, HSE06, DD-PBE0, HISS, with the search for lower states, in our DFT code (145 atoms): 113 s on one H100.", "single points in HSE06, with the search for lower states, in our DFT code (145 atoms): 32 s on one H100."]}